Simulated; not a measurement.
{"formula": "La2Ti2O7", "space_group": "Cmc2_1", "property": "vacancy", "of": {"defect": "O vacancy", "site": ["O", "4a", 0, 0.383, 0.8089], "charge": 0}, "method": {"name": "r²SCAN supercell, relaxed in a fixed cell", "program": "dft", "known_error": "In 25 pure metals the vacancy's energy was 0.3 eV from the measured one on average and up to 1.1 eV off, and O's in twelve oxides 0.8 eV and up to 1.9; no alloy or metallic compound was checked, and of magnetic compounds only two oxides, whose O vacancies were 0.3 and 0.9 eV too high."}, "notes": ["It is in a supercell of 132 atoms that repeats every 11.2 Å.", "In the compound the chemical potential of O is at most its element's, and wherever it is lower, the vacancy costs less by as much.", "Only the neutral defect was calculated, though in a crystal with a gap a charged one may cost less.", "An element's sites are numbered in the order in which the structure lists them.", "The remaining notes are on the crystal's structure and ground state.", "A real form can lie above another if it is made at high pressure or temperature. DFT can also misrank two forms, as r²SCAN puts rutile above anatase, and hcp Co above bcc.", "In a wide-gap oxide of Ti, V, Nb, Ta, Mo or W, the gap in r²SCAN is typically 0 to 15% below the measured edge of absorption, by our tests."], "caution": "The crystal's structure or ground state is in some doubt; see the notes after the results.", "values": {"formation_energy_with_its_atom_put_in_its_element_eV": 5.65, "the_same_with_no_atom_moved_eV": 6.45, "element_as": "O₂ molecules", "change_of_net_moment_muB": 1.8}, "structure": {"cell": {"a": 3.909, "b": 25.591, "c": 5.581}, "sites": [["La", "4a", 0, 0.0525, 0], ["La", "4a", 0, 0.2022, 0.4169], ["Ti", "4a", 0, 0.337, 0.458], ["Ti", "4a", 0, 0.4392, 0.9972], ["O", "4a", 0, 0.0497, 0.527], ["O", "4a", 0, 0.1536, 0.9998], ["O", "4a", 0, 0.2805, 0.6734], ["O", "4a", 0, 0.2975, 0.1935], ["O", "4a", 0, 0.383, 0.8089], ["O", "4a", 0, 0.4077, 0.3166], ["O", "4a", 0, 0.4889, 0.7369]], "relaxed_in": "r²SCAN", "starting_structure": "a measured one from the Crystallography Open Database"}, "ground_state": {"method": "r²SCAN", "program": "dft", "energy_above_hull_meV_per_atom": 7, "magnetic_order": "none"}, "notes_on_the_results": {"notes": ["Of the sites that DFT relaxed, the cheapest is O5.", "Relaxing moves the nearest atom, Ti, by 0.38 Å outwards. The distances that shorten by 0.4 Å or more, to under 3.6 Å, are 1 O–Ti from 2.27 to 1.83 Å, 2 La–O from 3.48 to 3.05 Å, 1 La–O from 3.95 to 3.46 Å, 1 O–O from 3.91 to 3.30 Å and 4 O–O from 3.95 to 3.48 Å.", "The crystal's gap in r²SCAN is 3.28 eV, and the vacancy leaves 2.0 electrons in levels about 0.1 eV under the conduction band. In so small a cell, the vacancy's energy can lie 0.5 eV from a lone one's.", "A learned potential (PET-OMat) gave DFT its first guesses, and found no other low minimum by pushing the atoms around this vacancy. Also relaxed: O7 from the undistorted crystal, 0.19 eV higher (its largest move is O's 0.42 Å and its highest filled level lies about 3.1 eV above the valence band); O7 from its first guess, 0.27 eV higher (its largest move is O's 0.71 Å, its shortest new contact is La–O at 2.57 Å and its highest filled level lies about 3.3 eV above the valence band); O2, 0.28 eV higher (its largest move is O's 0.29 Å, its shortest new contact is La–O at 3.08 Å and its highest filled level lies about 3.1 eV above the valence band); O3 from the undistorted crystal, 0.34 eV higher; O1, 0.35 eV higher; O4 from its first guess, 0.38 eV higher; O3 from its first guess, 0.44 eV higher; O5 from the undistorted crystal, 0.50 eV higher; O6 from the undistorted crystal, 0.60 eV higher; O4 from the undistorted crystal, 0.76 eV higher; O6 from its first guess, 0.91 eV higher.", "The remaining notes are on the crystal's structure and ground state.", "The crystal lies 7 meV per atom above another structure of this formula, a measured one (COD 1001022) in space group P2_1."]}, "run_times": {"this_property": ["The learned potential PET-OMat, relaxations of a supercell with a vacancy (131 atoms, 7 defect positions): 5.2 min on 16 vCPUs (AMD EPYC).", "r²SCAN relaxation in a fixed cell, 23 runs (6 k-points): from 69 s (131 atoms, 7 steps) to 13 min (131 atoms, spin-polarised, 9 steps) on 16 vCPUs, summing to 73 min.", "r²SCAN single point, 40 runs: from 11 s (22 atoms, 96 k-points) to 5.0 min (131 atoms, 6 k-points, spin-polarised) on 16 vCPUs, summing to 76 min.", "r²SCAN single point (22 atoms, 36 k-points): 38 s on 4 vCPUs (Intel Xeon).", "Together these used 41 vCPU-hours.", "Its runs, timed or not, include those on the perfect crystal, but not any shared ones behind its element's energy."]}}